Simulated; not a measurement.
{"formula": "Co8NiSi4B2", "space_group": "I-42m", "property": "plasma frequency and Fermi velocity", "method": {"name": "r²SCAN", "program": "The DFT code and BoltzTraP2 26.3.1", "known_error": "In our tests on 28 metals, its plasma frequencies missed the measured ones by 13% in the median and were mostly too high, most of all in the magnets Fe and FeSn, at 1.7 and 2.6 times the measured."}, "notes": ["BoltzTraP2 interpolated the bands from 150 irreducible k-points. The sums over the Fermi surface are at 300 K, without spin–orbit coupling. The plasma frequency is Drude's, unscreened. All electrons are taken to have one mean free path λ, which isn't calculated. Correlations that make electrons heavier are left out.", "These are the figures of the magnetic order that is given, and can change much with that order.", "The remaining notes are on the crystal's structure and ground state.", "r²SCAN puts the magnetic metals Cr, Fe and Co too low in energy beside many of their compounds, so one that has been made can seem unstable, most of all where that element is among its competing phases.", "r²SCAN can give a metal moments that are too large, or that the real one lacks, and can choose the wrong order."], "structure": {"cell": {"a": 8.487, "c": 4.173}, "sites": [["Co", "16j", 0.0767, 0.294, 0.2438], ["Ni", "2a", 0, 0, 0], ["Si", "8i", 0.1575, 0.1575, 0.705], ["B", "4c", 0, 0.5, 0]], "relaxed_in": "r²SCAN", "starting_structure": "a calculated one, made by putting other elements into a structure from the Materials Project or the Crystallography Open Database and relaxing it with the learned potential PET-OMat"}, "values": {"plasma_frequency_eV": 2.85, "rms_fermi_velocity_1e5_m_per_s": 3.32, "resistivity_times_mean_free_path_1e-16_ohm_m2": 21.5, "lowest_plasma_frequency_eV": 2.05, "highest_plasma_frequency_eV": 4.0, "resistivity_times_mean_free_path_along_best_axis_1e-16_ohm_m2": 12.1, "resistivity_times_mean_free_path_along_worst_axis_1e-16_ohm_m2": 35.4, "spin_polarisation_of_current_percent": 61}, "ground_state": {"method": "r²SCAN", "program": "dft", "energy_above_hull_meV_per_atom": 2, "magnetic_order": "ferromagnetic"}, "notes_on_the_results": {"notes": ["The plasma frequency is 2.05 eV in the ab plane and 4.00 along c, with a root mean square of 2.85.", "The resistivity times λ is 35.4 × 10⁻¹⁶ Ω m² in the ab plane and 12.1 along c, with a harmonic mean of 21.5.", "The mean plasma frequency is 2.56 eV for the majority spin and 1.26 eV for the minority spin, which add in squares. In these sums the two spins have 0.17 and 0.12 states per eV and atom, with root-mean-square velocities of 3.89 and 2.27 × 10⁵ m/s. With one relaxation time, the current's spin polarisation is 61%, in favour of the majority spin."]}, "run_times": {"this_property": ["r²SCAN single point with band energies, 3 runs (15 atoms, 648 k-points, spin-polarised): from 28 s (bands at 78 k-points) to 68 s (bands at 320 k-points) on 16 vCPUs (AMD EPYC), summing to 2.2 min.", "BoltzTraP2, band interpolation and Boltzmann transport, 2 runs (15 atoms, 14 bands): 6 s (78 irreducible k-points) and 6 s (150 irreducible k-points) on 4 vCPUs (AMD EPYC).", "Together these used 35 vCPU-minutes."]}}